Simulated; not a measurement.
{"formula": "BaSrIn2Cl6", "space_group": "R3", "property": "orbital make-up of the electronic states", "method": {"name": "r²SCAN+rVV10, with Löwdin's projections of the states", "program": "our DFT code", "known_error": "In our tests on 61 crystals, our DFT code and VASP agreed within 0.05 eV on a centre and 1 point on a share nine times in ten, but another choice of orbitals often changes a share by 10 to 60% of itself, and typically moves a centre by 0.1 eV, or by 0.3 for an early metal's d and 0.7 for a metal's p."}, "notes": ["Our DFT code projects the states on free atoms' orbitals, made orthogonal by Löwdin's method, and our own script averages over energy, so counts and shares are approximate.", "A shell's centre is the mean energy of the middle 80% of its filled states, over all its element's atoms, and its marks are the means around their 10% and 90% points. Its count includes its share of the bonds, so a formally empty shell has one too.", "Energies are from the valence-band top, and states are counted down to −17 eV. A shell may have gaps between its marks, so its centre is a mean and needn't be a level. Weight in a distant band can pull a mark far out, and the centre too.", "The shares of the highest filled and the lowest empty state are means over any states that are degenerate with them. Those within 0.3 eV can differ, since a flatter band nearby can outweigh that state.", "The rest of the states lies in shells that aren't named, such as most elements' outer s, or in no orbital, as between the atoms. Most metals' empty p shells aren't projected on, so their neighbours' counts and shares take in part of that weight.", "The empty d shells of Ba and Sr are projected on for the shares, and not for the counts.", "The d shells of Ba and Sr are wide enough to take in part of the neighbours' states, so their weight in the filled states can be too high.", "These states are calculated without spin–orbit coupling, which would split Ba 5p and In 5p.", "The remaining notes are on the crystal's structure and ground state.", "The gap of a halide in r²SCAN+rVV10 is typically 25 to 35% too narrow, by our tests."], "caution": "The crystal's structure or ground state is in some doubt; see the notes after the results.", "structure": {"cell": {"a": 8.124, "c": 16.287}, "sites": [["Ba", "3a", 0, 0, 0], ["Sr", "3a", 0, 0, 0.4866], ["In", "3a", 0, 0, 0.2378], ["In", "3a", 0, 0, 0.7415], ["Cl", "9b", 0.0855, 0.7074, 0.5326], ["Cl", "9b", 0.0866, 0.4053, 0.0268]], "relaxed_in": "r²SCAN+rVV10", "starting_structure": "a calculated one from the Alexandria database"}, "values": {"filled_shells": {"Ba 5p": {"electrons_per_atom": 6.0, "centre_eV": -11.99, "lower_mark_eV": -12.5, "upper_mark_eV": -11.9}, "In 5s": {"electrons_per_atom": 1.9, "centre_eV": -2.12, "lower_mark_eV": -4.7, "upper_mark_eV": -0.2}, "In 5p": {"electrons_per_atom": 0.9, "centre_eV": null, "lower_mark_eV": null, "upper_mark_eV": -0.6}, "Cl 3p": {"electrons_per_atom": 5.7, "centre_eV": -2.62, "lower_mark_eV": -3.8, "upper_mark_eV": -1.7}}, "shares_within_0.3_eV_of_the_valence_band_top_percent": {"In 5s": 50, "Cl 3p": 38, "In 5p": 7, "Ba 5d": 2, "Sr 4d": 1, "the rest": 2}, "shares_within_0.3_eV_of_the_conduction_band_bottom_percent": {"In 5p": 58, "Ba 5d": 10, "Cl 3p": 7, "Sr 4d": 6, "In 5s": 2, "the rest": 18}, "shares_of_the_highest_filled_state_percent": {"In 5s": 48, "Cl 3p": 41, "In 5p": 7, "Ba 5d": 1, "the rest": 1}, "shares_of_the_lowest_empty_state_percent": {"In 5p": 56, "Ba 5d": 9, "Cl 3p": 7, "Sr 4d": 6, "In 5s": 1, "the rest": 22}}, "ground_state": {"method": "r²SCAN+rVV10", "program": "our DFT code", "energy_above_hull_meV_per_atom": 102, "magnetic_order": "none"}, "notes_on_the_results": {"notes": ["Part of In 5p lies far down, among the s bands, which pull its lower mark down to −14.9 eV, and can pull its centre too, which comes out at −4.83 eV, so neither is given as a value.", "The highest energy at which Ba 5p holds most of the states is −11.93 eV, and the next band begins 7.10 eV above that.", "The remaining notes are on the crystal's structure and ground state.", "The crystal's relaxation moved far from the starting structure."]}, "run_times": {"this_property": ["Our DFT code, r²SCAN+rVV10 single point with density of states, 2 runs (10 atoms, 4×4×4 k-mesh, 9×9×9 k-mesh for the density of states): 50 to 52 s each on 16 vCPUs (Intel Xeon).", "Of these, the runs added for the analysis of the shells (methods run: r²SCAN+rVV10) used 14 vCPU-minutes.", "Of these, the runs added for the analysis of the band edges (methods run: r²SCAN+rVV10) used 13 vCPU-minutes.", "A calculation may also rest on runs that weren't added for it."]}}